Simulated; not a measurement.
{"formula": "Ca3Mg9Ag2", "space_group": "Immm", "property": "orbital make-up of the electronic states", "method": {"name": "r²SCAN, with Löwdin's projections of the states", "program": "our DFT code", "known_error": "In our tests on 61 crystals, our DFT code and VASP agreed within 0.05 eV on a centre and 1 point on a share nine times in ten, but another choice of orbitals often changes a share by 10 to 60% of itself, and typically moves a centre by 0.1 eV, or by 0.3 for an early metal's d and 0.7 for a metal's p."}, "notes": ["Our DFT code projects the states on free atoms' orbitals, made orthogonal by Löwdin's method, and our own script averages over energy, so counts and shares are approximate.", "A shell's centre is the mean energy of the middle 80% of its filled states, over all its element's atoms, and its marks are the means around their 10% and 90% points. Its count includes its share of the bonds, so a formally empty shell has one too.", "Energies are from the Fermi level, and states are counted down to −12 eV. A shell may have gaps between its marks, so its centre is a mean and needn't be a level. Weight in a distant band can pull a mark far out, and the centre too.", "Densities of states are of both spins, and are converged to about 5%, except beside narrow peaks and in dips. Those at the Fermi level are averaged over about 0.1 eV, so beside a steep edge they take in its tail.", "The empty d shell of Ca is projected on for the shares, and not for the counts.", "The d shell of Ca is wide enough to take in part of the neighbours' states, so its weight at the Fermi level can be too high."], "caution": "Some of these results are doubtful; see the notes after them.", "values": {"filled_shells": {"Ag 4d": {"electrons_per_atom": 9.9, "centre_eV": -5.18, "lower_mark_eV": -5.4, "upper_mark_eV": -4.9}}, "states_at_the_fermi_level_per_eV_per_atom": 0.53, "mean_states_per_eV_per_atom_in_ranges_from_the_fermi_level": {"−1.5 to 0 eV": 0.46, "−0.3 to 0 eV": 0.55, "0 to 0.3 eV": 0.55, "0 to 1.5 eV": 0.5}, "shares_at_the_fermi_level_percent": {"Ca 3d": 31, "Ag 4d": 1, "the rest": 68}, "states_at_the_fermi_level_per_eV_per_atom_of_its_element": {"Ca 3d": 0.77, "Ag 4d": 0.027}}, "structure": {"cell": {"a": 4.959, "b": 11.358, "c": 12.549}, "sites": [["Ca", "2a", 0, 0, 0], ["Ca", "4i", 0, 0, 0.2972], ["Mg", "2d", 0.5, 0, 0.5], ["Mg", "8l", 0, 0.2791, 0.1299], ["Mg", "8l", 0, 0.3647, 0.3668], ["Ag", "4h", 0, 0.1612, 0.5]], "relaxed_in": "r²SCAN", "starting_structure": "a calculated one from the Alexandria database"}, "ground_state": {"method": "r²SCAN", "program": "our DFT code", "energy_above_hull_meV_per_atom": 84, "magnetic_order": "none"}, "notes_on_the_results": {"notes": ["Within 1.5 eV of the Fermi level the density of states, per eV and atom and averaged over about 0.1 eV, is highest (0.56) at +0.20 eV. Within 1.5 eV of the Fermi level it is lowest (0.38) at −1.20 eV.", "The rest of the states lies in shells that aren't named, such as most elements' outer s, or in no orbital, as between the atoms. At the Fermi level it is so large that the named shells are a poor description. Most metals' empty p shells aren't projected on, so their neighbours' counts and shares take in part of that weight."]}, "run_times": {"this_property": ["Our DFT code, r²SCAN single point with density of states, 2 runs (14 atoms, 8×8×8 k-mesh, 15×15×15 k-mesh for the density of states): 61 s to 3.7 min each on 16 vCPUs.", "Of these, the runs added for the analysis of the shells (methods run: r²SCAN) used 16 vCPU-minutes.", "Of these, the runs added for the analysis of the Fermi level (methods run: r²SCAN) used 60 vCPU-minutes.", "A calculation may also rest on runs that weren't added for it."]}}